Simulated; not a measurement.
{"formula": "Nb3Fe8Al", "space_group": "P3m1", "property": "magnetocrystalline anisotropy and orbital moments", "method": {"name": "r²SCAN with spin–orbit coupling, in the projected form, by second variation, summed by tetrahedra, without the spins' canting", "program": "dft", "known_error": "On 20 ferromagnetic metals in our tests, given their measured structures and orders, it had the measured easy direction for 16 and the anisotropy constant within a factor of two for 10, but another order can reverse its sign. r²SCAN has no unique form for spins that can tilt. On 60 random magnets with small cells, in the DFT code but with smearing, older PAW data and coarser k-meshes, the spin–orbit part in its multicollinear form, which we trust less, differed from the projected form's by a median of 21%, and had the other sign for 6."}, "notes": ["The anisotropy is for 0 K, and includes the dipolar energy. We haven't tested the orbital moments against measurements.", "An element's sites are numbered as they come in the structure.", "The remaining notes are on the crystal's structure and ground state.", "r²SCAN puts the magnetic metals Cr, Fe and Co too low in energy beside many of their compounds, so one that has been made can seem unstable, most of all where that element is among its competing phases.", "r²SCAN can give a metal moments that are too large, or that the real one lacks, and can choose the wrong order."], "caution": "The crystal's structure or ground state is in some doubt; see the notes after the results.", "structure": {"cell": {"a": 4.849, "c": 7.88}, "sites": [["Nb", "1a", 0, 0, 0], ["Nb", "1a", 0, 0, 0.3851], ["Nb", "1b", "1/3", "2/3", 0.5072], ["Fe", "1c", "2/3", "1/3", 0.4424], ["Fe", "1c", "2/3", "1/3", 0.942], ["Fe", "3d", 0.4972, 0.5028, 0.192], ["Fe", "3d", 0.8347, 0.1653, 0.6945], ["Al", "1b", "1/3", "2/3", 0.8828]], "relaxed_in": "r²SCAN", "starting_structure": "a calculated one from the Materials Project"}, "values": {"anisotropy_constant_MJ_per_m3": -0.15, "anisotropy_energy_meV_per_magnetic_atom": -0.019, "easy_plane_at_right_angles_to": "c", "direction_is_clear_of_the_k_point_error": true, "field_that_turns_it_out_of_the_plane_T": 0.33, "spin_magnetisation_T": 1.17, "orbital_moments_μB": {"spins along c": {"Nb1": -0.018, "Nb2": 0.003, "Nb3": -0.009, "Fe1": 0.045, "Fe2": 0.042, "Fe3": 0.045, "Fe4": 0.044, "Al": -0.003}, "spins along a": {"Nb1": -0.018, "Nb2": -0.003, "Nb3": -0.008, "Fe1": 0.045, "Fe2": 0.047, "Fe3": 0.046, "Fe4": 0.046, "Al": -0.003}}}, "ground_state": {"method": "r²SCAN", "program": "dft", "energy_above_hull_meV_per_atom": 42, "magnetic_order": "ferrimagnetic", "kind_of_order_is_decided_in_this_method": false}, "notes_on_the_results": {"notes": ["Spin–orbit coupling is added to the collinear state by second variation. In r²SCAN the spin moments within atomic spheres are Nb1 −0.77, Nb2 −0.35, Nb3 −0.52, Fe1 2.53, Fe2 2.44, Fe3 2.44, Fe4 2.42, Al −0.11 μB. The magnetic atoms are taken to be those of Fe1, Fe2, Fe3 and Fe4.", "The spins lie in the plane at right angles to c. Along c they cost 0.0193 meV per magnetic atom more, so K = −0.154 MJ/m³, to within about 0.018 from the k-points and how they are summed.", "In meV per magnetic atom, the energy along a less that along c is made of −0.0227 from spin–orbit coupling in second variation with smearing, +0.0019 from removing the smearing and +0.0015 from the dipolar fields between the atoms (without a sample's shape). Half the change in each element's spin–orbit energy is Nb −0.0070, Fe −0.0149, Al +0.0002. That splits what two elements cause together equally between them, and would add up to the first part if second order were exact.", "Orbital moments are means over a site's atoms, projected on orthogonalised (Löwdin) atomic orbitals, in second variation, and positive where parallel to the atom's spin.", "As a magnet it has no easy axis, and so no magnetic hardness.", "The dipolar part is summed over the spin density of the run without spin–orbit coupling. It leaves out each atom's field on itself, taking an atom to be all the points that lie nearest to it.", "In its projected form, r²SCAN sees the spin density only along the direction that is being tested, so a tilt of the spins away from that direction has no exchange field. Symmetry lets the spins cant when they lie along some of these directions. The projected form leaves out the energy of that canting, which can exceed the whole anisotropy, and reverse its sign.", "The finest k-mesh has 7,776 points. The directions' energies are summed on it by tetrahedra, which have no smearing but converge more slowly with the k-mesh. The density, the spin and orbital moments and the elements' shares have a Gaussian smearing of 0.1 eV. The PAW data and the cutoff, of 561 eV, are the defaults of the DFT code.", "The remaining notes are on the crystal's structure and ground state.", "The magnetic order is undecided, since the lowest states are too close to rank with confidence."]}, "run_times": {"this_property": ["r²SCAN single point (12 atoms, 288 k-points, spin-polarised): 52 s on 4 vCPUs (Intel Xeon).", "NumPy and SciPy, dipolar sum over the spin density: 7 s on 4 vCPUs (Intel Xeon).", "r²SCAN single point with force-theorem magnetic anisotropy, continued from the converged state, 2 runs (12 atoms, 288 k-points, spin-polarised): 8.8 min (2,304-point k-mesh for the non-self-consistent bands) and 27 min (7,776-point k-mesh for the non-self-consistent bands) on 4 vCPUs (Intel Xeon).", "Together these used 2.4 vCPU-hours."]}}